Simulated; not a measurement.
{"formula": "TiPt5As", "space_group": "P4/mmm", "property": "magnetic ground state among collinear orders", "method": {"name": "r²SCAN", "program": "dft", "known_error": "On metals with no moment on V to Ni or in an f shell in our tests, it told rightly whether a magnet has a net moment or is an antiferromagnet in 4 of 7, gave moments to 7 of 18 that have no magnetic order, and made weak magnets' moments several times too large. Its competing phases and elements may have used any of our builds. Put on one zero, their energies agreed within 0.13 meV per atom in nine of ten, but about one magnetic run in fifty ended in another state."}, "notes": ["The moments are spins alone, and a site's is that within a sphere whose radius is about 0.4 of its atom's shortest bond.", "The values with spin–orbit coupling rest on a further run, with no atom moved and the spins started along c. All the others leave it out."], "caution": "Some of these results are doubtful; see the notes after them.", "structure": {"cell": {"a": 3.95, "c": 7.156}, "sites": [["Ti", "1a", 0, 0, 0], ["Pt", "1c", 0.5, 0.5, 0], ["Pt", "4i", 0, 0.5, 0.2704], ["As", "1d", 0.5, 0.5, 0.5]], "relaxed_in": "r²SCAN", "starting_structure": "a calculated one from the Alexandria database"}, "values": {"magnetic_order": "antiferromagnetic", "kind_of_order_is_decided_in_this_method": false, "net_moment_μB_per_formula_unit": 0.0, "site_moments_μB": {"Ti": [0.15, -0.15]}, "with_spin_orbit": {"sizes_of_spin_moments_μB": {"Ti": 0.03}}, "without_it_on_the_same_k_points": {"sizes_of_spin_moments_μB": {"Ti": 0.16}}, "list_of_orders": [{"order": "the ground state's order (spins opposed in all of the Ti–Ti pairs at 3.95 Å)", "energy_meV_per_magnetic_atom": -2.2}, {"order": "no moments", "energy_meV_per_magnetic_atom": 0}]}, "ground_state": {"method": "r²SCAN", "program": "dft", "energy_above_hull_meV_per_atom": 48}, "notes_on_the_results": {"notes": ["By their coarse meshes of k-points, the list's energies can be several meV off.", "The magnetic order is undecided, since the lowest states are too close to rank with confidence. The values are for one of them. Spins are opposed in all of the Ti–Ti pairs at 3.95 Å and in none at 5.59 Å. The spins form alternating (111) layers, 2.6 Å apart. Only some starts reach its moments, and DFT often gives such a metal moments that the real one lacks, so this one's may not be real.", "This is the lowest state found from eight collinear starts. The list's distances and energies, per Ti, are from rougher runs with fewer k-points, on the structure relaxed from parallel spins. With the full k-points, and relaxed only where that promised a gain, this state lies 1.6 meV per Ti below the state without moments. Relaxing this order promised next to no gain, so its structure is the one to which the parallel start relaxed."]}}